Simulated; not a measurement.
{"formula": "V12RhGa3", "space_group": "Pmmm", "property": "magnetic moments under pressure", "method": {"name": "r²SCAN, from cells of slightly less and more volume with the shape and atoms relaxed, at 0 K", "program": "dft", "known_error": "In our tests of r²SCAN on three strongly magnetic metals, the net moment's fall with pressure was within 12% of the measured one in two of them, but three times too small in YFe₂, and in 29 crystals whose d ln m/d ln V was 1 or more, another meta-GGA found no magnetic order in half, and typically differed by a factor of two in the rest."}, "caution": "Some of these results are doubtful; see the notes after them.", "structure": {"cell": {"a": 4.743, "b": 4.77, "c": 9.531}, "sites": [["V", "2i", 0.252, 0, 0], ["V", "2j", 0.2513, 0, 0.5], ["V", "2r", 0, 0.5, 0.1196], ["V", "2r", 0, 0.5, 0.369], ["V", "4v", 0.5, 0.2546, 0.249], ["Rh", "1f", 0.5, 0.5, 0], ["Ga", "1h", 0.5, 0.5, 0.5], ["Ga", "2q", 0, 0, 0.2505]], "relaxed_in": "r²SCAN", "starting_structure": "a calculated one from the Alexandria database"}, "values": {"log_moment_slope_with_log_volume": 15.8, "hydrostatic_bulk_modulus_GPa": 151}, "ground_state": {"method": "r²SCAN", "program": "dft", "energy_above_hull_meV_per_atom": 24, "magnetic_order": "antiferromagnetic"}, "notes_on_the_results": {"notes": ["With 0.5% less and more volume (steps of 0.005 in ln V), and the shape and atoms relaxed, in the same magnetic order, the pressure changes by +0.771 and −0.735 GPa, which is a bulk modulus of 151 GPa. Each 1% of volume changes a by 0.37%, b by 0.32% and c by 0.31%.", "The integral of the spin density's size, which is 0.42 μB per atom, changes by −7.94% when squeezed and by +7.82% when stretched, so d ln m/d ln V is 15.76.", "The usual steps of 2%, with a looser tolerance on the forces, were set aside, since their pressures changed unevenly. That may be the crystal's own response, in which case these results hold only for small changes of volume, or it may be numerical, as where a run ends in a higher electronic state.", "Its elastic constants didn't settle whether the structure is mechanically stable, and these results are for it with its symmetry kept.", "The three cells that give the values were all relaxed in the DFT code. The run times, inputs and messages also cover those of the larger steps.", "The remaining notes are on the crystal's structure and ground state.", "DFT often gives a metal weak moments that the real one lacks, so this one's may not be real.", "In its magnetic order, a distortion strains the crystal by up to 0.5% and shifts atoms by up to 0.05 Å, which is averaged out in the structure that is given."]}, "run_times": {"this_property": ["r²SCAN relaxation in a fixed cell, 11 runs (16 atoms, 448 k-points, spin-polarised): from 5.6 min (4 steps) to 17 min (7 steps) on 16 vCPUs (Intel Xeon), summing to 1.8 h.", "r²SCAN relaxation in a fixed cell, 5 runs (16 atoms, 448 k-points, spin-polarised): from 5.8 min (2 steps) to 14 min (5 steps) on 16 vCPUs (Intel Xeon), summing to 50 min.", "Together these used 43 vCPU-hours."]}}